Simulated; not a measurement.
{"series": "Ions by the loss of OMe from ZrCl₃₋ₙ(OMe)ₙ, in the gas", "what_changes": "the number of Cl ligands that OMe replaces, n", "about": "These values are gathered from the members' own records, and the series may have further members that aren't given here. A pair of members is compared in the methods that have both. The methods disagree on it if two put it in opposite orders, each by more than any stated margin, and it's otherwise too close to tell if one is within that margin. Signs are counted likewise. A percentage is null where the mean size is within the margin. Agreement between methods doesn't show that they're right.", "quantities": [{"quantity": "the threshold at 0 K of dissociative attachment, with the electron on what is lost, in eV", "methods_and_checks": ["A threshold is the least energy that an electron has to bring for the parts at rest, with no barrier or resonance calculated, and a negative one means that the step gives out energy. Single points in PySCF, in a triple-zeta basis with diffuse functions (quadruple zeta for CCSD(T)), on ωB97X-D3(BJ) structures, with a shared spin–orbit shift and, unless the value is vertical, zero-point energy. A member may never have been made. Each ion has the lowest form that any start reached. Other isomers weren't searched for, and may lie lower. Thresholds of attachment aren't checked against measurements."], "members": [{"member": "e⁻ + ZrCl2(OMe) → ZrCl2 + OCH3⁻", "ωB97M-V": 3.77, "PBE0-D3(BJ)": 3.7, "r²SCAN-D4": 3.7, "B2GP-PLYP-D3(BJ)": 3.86, "CCSD(T)": 3.87}, {"member": "e⁻ + ZrCl(OMe)2 → ZrCl(OMe) + OCH3⁻", "note": "The singlet of ZrCl(OMe) lies too close to its triplet to be sure of its spin.", "ωB97M-V": 3.74, "PBE0-D3(BJ)": 3.65, "r²SCAN-D4": 3.64, "B2GP-PLYP-D3(BJ)": 3.81, "CCSD(T)": 3.82}, {"member": "e⁻ + Zr(OMe)3 → Zr(OMe)2 + OCH3⁻", "note": "The methods disagree on the spin of Zr(OMe)2: the triplet is lower in PBE0-D3(BJ) and r²SCAN-D4, by up to 0.05 eV. The relaxed Zr(OMe)2 is taken as the singlet in every method. In ωB97M-V, Zr(OMe)2 is a mixture of spins (⟨S²⟩ is 0.52, against 0.00 for a pure singlet), and no energy is corrected for that.", "ωB97M-V": 3.62, "PBE0-D3(BJ)": 3.65, "r²SCAN-D4": 3.65, "B2GP-PLYP-D3(BJ)": 3.77, "CCSD(T)": 3.69}], "agreement": {"margin": 0.05, "all methods": {"on_each_member's_sign": {"agree": 3, "disagree": 0}, "on_each_pair's_order": {"agree": 0, "disagree": 0, "too_close_to_tell": 3}}, "PBE0-D3(BJ) against ωB97M-V": {"on_each_member's_sign": {"agree": 3, "disagree": 0}, "on_each_pair's_order": {"agree": 0, "disagree": 0, "too_close_to_tell": 3}, "mean_difference": -0.0433, "mean_absolute_difference_as_percent_of_the_mean_size": 1.7, "mean_absolute_difference_in_changes_between_members_as_percent_of_their_mean_size": 80.0}, "r²SCAN-D4 against ωB97M-V": {"on_each_member's_sign": {"agree": 3, "disagree": 0}, "on_each_pair's_order": {"agree": 0, "disagree": 0, "too_close_to_tell": 3}, "mean_difference": -0.0467, "mean_absolute_difference_as_percent_of_the_mean_size": 1.8, "mean_absolute_difference_in_changes_between_members_as_percent_of_their_mean_size": 86.7}, "B2GP-PLYP-D3(BJ) against ωB97M-V": {"on_each_member's_sign": {"agree": 3, "disagree": 0}, "on_each_pair's_order": {"agree": 1, "disagree": 0, "too_close_to_tell": 2}, "mean_difference": 0.103, "mean_absolute_difference_as_percent_of_the_mean_size": 2.8, "mean_absolute_difference_in_changes_between_members_as_percent_of_their_mean_size": 53.3}, "CCSD(T) against ωB97M-V": {"on_each_member's_sign": {"agree": 3, "disagree": 0}, "on_each_pair's_order": {"agree": 2, "disagree": 0, "too_close_to_tell": 1}, "mean_difference": 0.0833, "mean_absolute_difference_as_percent_of_the_mean_size": 2.2, "mean_absolute_difference_in_changes_between_members_as_percent_of_their_mean_size": 20.0}}}, {"quantity": "the threshold at 0 K of dissociative ionisation, in eV", "methods_and_checks": ["A threshold is the least energy that an electron has to bring for the parts at rest, with no barrier or resonance calculated, and a negative one means that the step gives out energy. Single points in PySCF, in a triple-zeta basis with diffuse functions (quadruple zeta for CCSD(T)), on ωB97X-D3(BJ) structures, with a shared spin–orbit shift and, unless the value is vertical, zero-point energy. A member may never have been made. Each ion has the lowest form that any start reached. Other isomers weren't searched for, and may lie lower. The check that follows covers only the members that are marked as within it. On 16 measured thresholds of dissociative ionisation (of halomethanes, three hydrides and three carbonyls), ωB97M-V is off by a mean of 0.25 eV (2.1%), which passes the limit of 3% that was set beforehand, as do its trends."], "members": [{"member": "e⁻ + ZrCl2(OMe) → ZrCl2⁺ + OCH3 + 2 e⁻", "ωB97M-V": 12.43, "PBE0-D3(BJ)": 12.3, "r²SCAN-D4": 12.29, "B2GP-PLYP-D3(BJ)": 12.59, "CCSD(T)": 12.67}, {"member": "e⁻ + ZrCl(OMe)2 → ZrCl(OMe)⁺ + OCH3 + 2 e⁻", "ωB97M-V": 11.61, "PBE0-D3(BJ)": 11.46, "r²SCAN-D4": 11.44, "B2GP-PLYP-D3(BJ)": 11.72, "CCSD(T)": 11.82}, {"member": "e⁻ + Zr(OMe)3 → Zr(OMe)2⁺ + OCH3 + 2 e⁻", "ωB97M-V": 10.86, "PBE0-D3(BJ)": 10.71, "r²SCAN-D4": 10.68, "B2GP-PLYP-D3(BJ)": 10.93, "CCSD(T)": 11.04}], "agreement": {"margin": 0.05, "all methods": {"on_each_member's_sign": {"agree": 3, "disagree": 0}, "on_each_pair's_order": {"agree": 3, "disagree": 0}}, "PBE0-D3(BJ) against ωB97M-V": {"on_each_member's_sign": {"agree": 3, "disagree": 0}, "on_each_pair's_order": {"agree": 3, "disagree": 0}, "mean_difference": -0.143, "mean_absolute_difference_as_percent_of_the_mean_size": 1.2, "mean_absolute_difference_in_changes_between_members_as_percent_of_their_mean_size": 1.3}, "r²SCAN-D4 against ωB97M-V": {"on_each_member's_sign": {"agree": 3, "disagree": 0}, "on_each_pair's_order": {"agree": 3, "disagree": 0}, "mean_difference": -0.163, "mean_absolute_difference_as_percent_of_the_mean_size": 1.4, "mean_absolute_difference_in_changes_between_members_as_percent_of_their_mean_size": 2.5}, "B2GP-PLYP-D3(BJ) against ωB97M-V": {"on_each_member's_sign": {"agree": 3, "disagree": 0}, "on_each_pair's_order": {"agree": 3, "disagree": 0}, "mean_difference": 0.113, "mean_absolute_difference_as_percent_of_the_mean_size": 1.0, "mean_absolute_difference_in_changes_between_members_as_percent_of_their_mean_size": 5.7}, "CCSD(T) against ωB97M-V": {"on_each_member's_sign": {"agree": 3, "disagree": 0}, "on_each_pair's_order": {"agree": 3, "disagree": 0}, "mean_difference": 0.21, "mean_absolute_difference_as_percent_of_the_mean_size": 1.8, "mean_absolute_difference_in_changes_between_members_as_percent_of_their_mean_size": 3.8}}}, {"quantity": "the threshold at 0 K of dissociative attachment, with the electron on what remains, in eV", "methods_and_checks": ["A threshold is the least energy that an electron has to bring for the parts at rest, with no barrier or resonance calculated, and a negative one means that the step gives out energy. Single points in PySCF, in a triple-zeta basis with diffuse functions (quadruple zeta for CCSD(T)), on ωB97X-D3(BJ) structures, with a shared spin–orbit shift and, unless the value is vertical, zero-point energy. A member may never have been made. Each ion has the lowest form that any start reached. Other isomers weren't searched for, and may lie lower. Thresholds of attachment aren't checked against measurements."], "members": [{"member": "e⁻ + ZrCl2(OMe) → ZrCl2⁻ + OCH3", "ωB97M-V": 3.68, "PBE0-D3(BJ)": 3.81, "r²SCAN-D4": 3.76, "B2GP-PLYP-D3(BJ)": 3.89, "CCSD(T)": 3.82}, {"member": "e⁻ + ZrCl(OMe)2 → ZrCl(OMe)⁻ + OCH3", "ωB97M-V": 4.08, "PBE0-D3(BJ)": 4.14, "r²SCAN-D4": 4.25, "B2GP-PLYP-D3(BJ)": 4.27, "CCSD(T)": 4.19}, {"member": "e⁻ + Zr(OMe)3 → Zr(OMe)2⁻ + OCH3", "ωB97M-V": 4.45, "PBE0-D3(BJ)": 4.46, "r²SCAN-D4": 4.49, "B2GP-PLYP-D3(BJ)": 4.62, "CCSD(T)": 4.54}], "agreement": {"margin": 0.05, "all methods": {"on_each_member's_sign": {"agree": 3, "disagree": 0}, "on_each_pair's_order": {"agree": 3, "disagree": 0}}, "PBE0-D3(BJ) against ωB97M-V": {"on_each_member's_sign": {"agree": 3, "disagree": 0}, "on_each_pair's_order": {"agree": 3, "disagree": 0}, "mean_difference": 0.0667, "mean_absolute_difference_as_percent_of_the_mean_size": 1.6, "mean_absolute_difference_in_changes_between_members_as_percent_of_their_mean_size": 15.6}, "r²SCAN-D4 against ωB97M-V": {"on_each_member's_sign": {"agree": 3, "disagree": 0}, "on_each_pair's_order": {"agree": 3, "disagree": 0}, "mean_difference": 0.0967, "mean_absolute_difference_as_percent_of_the_mean_size": 2.4, "mean_absolute_difference_in_changes_between_members_as_percent_of_their_mean_size": 16.9}, "B2GP-PLYP-D3(BJ) against ωB97M-V": {"on_each_member's_sign": {"agree": 3, "disagree": 0}, "on_each_pair's_order": {"agree": 3, "disagree": 0}, "mean_difference": 0.19, "mean_absolute_difference_as_percent_of_the_mean_size": 4.7, "mean_absolute_difference_in_changes_between_members_as_percent_of_their_mean_size": 5.2}, "CCSD(T) against ωB97M-V": {"on_each_member's_sign": {"agree": 3, "disagree": 0}, "on_each_pair's_order": {"agree": 3, "disagree": 0}, "mean_difference": 0.113, "mean_absolute_difference_as_percent_of_the_mean_size": 2.8, "mean_absolute_difference_in_changes_between_members_as_percent_of_their_mean_size": 6.5}}}]}